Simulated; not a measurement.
{"formula": "EuCu(SeO3)2", "space_group": "C2/c", "property": "magnetic ground state among collinear orders", "method": {"name": "r²SCAN", "program": "dft", "known_error": "On compounds whose moments are Eu's in our tests, it told rightly whether a magnet has a net moment or is an antiferromagnet in 40 of 65, gave a net moment to 25 of the 51 antiferromagnets, and gave moments to all 6 that have no magnetic order. Its competing phases and elements may have used any of our builds. Put on one zero, their energies agreed within 0.13 meV per atom in nine of ten, but about one magnetic run in fifty ended in another state."}, "notes": ["The moments are spins alone, and a site's is that within a sphere whose radius is about 0.4 of its atom's shortest bond.", "A label such as O1 counts that element's sites, in the structure's order.", "The polarisation is averaged over about 0.1 eV.", "r²SCAN can make the volume of a compound of divalent Eu 5% too small.", "r²SCAN can give a metal moments that are too large, or that the real one lacks, and can choose the wrong order."], "caution": "Some of these results are doubtful; see the notes after them.", "structure": {"cell": {"a": 7.862, "b": 5.229, "c": 14.428, "beta": 91.81}, "sites": [["Eu", "4e", 0, 0.0667, 0.25], ["Cu", "4a", 0, 0, 0], ["Se", "8f", 0.1474, 0.5004, 0.4039], ["O", "8f", 0.0501, 0.2092, 0.8888], ["O", "8f", 0.0233, 0.2952, 0.09], ["O", "8f", 0.2054, 0.4314, 0.295]], "relaxed_in": "r²SCAN", "starting_structure": "a calculated one from the Open Quantum Materials Database"}, "values": {"magnetic_order": "ferrimagnetic", "kind_of_order_is_decided_in_this_method": false, "net_moment_μB_per_formula_unit": 6.0, "magnetisation_T": 0.47, "site_moments_μB": {"Eu": 6.43, "Cu": -0.42, "O1": -0.04, "O2": -0.04}, "spin_polarisation_at_fermi_level_percent": 100, "whole_band_gap_of_the_insulating_spin_eV": 3.25, "list_of_orders": [{"order": "the ground state's order (spins opposed in none of the Cu–Cu pairs at 4.72 Å, none at 7.21 Å, none of the Eu–Eu pairs at 7.25 Å and all of the Cu–Eu pairs at 3.62 Å)", "energy_meV_per_magnetic_atom": -8.7}, {"order": "spins opposed in all of the Cu–Cu pairs at 4.72 Å, none at 7.21 Å, none of the Eu–Eu pairs at 7.25 Å and all of the Cu–Eu pairs at 3.62 Å", "energy_meV_per_magnetic_atom": -5.8}, {"order": "spins opposed in none of the Cu–Cu pairs at 4.72 Å, all at 7.21 Å, all of the Eu–Eu pairs at 7.25 Å and half of the Cu–Eu pairs at 3.62 Å", "energy_meV_per_magnetic_atom": -5.1}, {"order": "parallel spins", "energy_meV_per_magnetic_atom": 0}]}, "ground_state": {"method": "r²SCAN", "program": "dft", "energy_above_hull_meV_per_atom": 0}, "notes_on_the_results": {"notes": ["By their coarse meshes of k-points, the list's energies can be several meV off.", "The magnetic order is undecided, since the lowest states are too close to rank with confidence. One of them has opposed spins and no net moment, and the values are for another. Spins are opposed in all of the Cu–Eu pairs at 3.62 Å and in none of the Cu–Cu pairs at 4.72 Å.", "This is the lowest state found from 11 collinear starts. The list's distances and energies, per Eu or Cu atom, are from rougher runs with fewer k-points, on the structure relaxed from parallel spins. With the full k-points, and relaxed only where that promised a gain, this state lies 8.3 meV per Eu or Cu atom below parallel spins. Relaxing this order promised next to no gain, so its structure is the one to which the parallel start relaxed. The list leaves out further states, from −4.8 up.", "It is a half-metal, with its gap in the minority spin. r²SCAN puts europium's filled 4f states too high, which often closes a gap, and then makes its magnetic order and spin polarisation unreliable. In that functional the crystal's electrons nearly fill whole bands, so the real one may well be a semiconductor."]}}